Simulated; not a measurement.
{"formula": "C9H16B10O", "space_group": "P-1", "property": "Bader charges", "method": {"name": "r²SCAN+rVV10, with Bader's analysis of the density", "program": "our DFT code", "known_error": "In our tests on over 100 crystals, our DFT code's and VASP's mean charges of an element differed by 0.01 e in the median, and by about 0.3 e at most, in perchlorates, where our DFT code's match a calculation with all the electrons."}, "notes": ["Sites are numbered by element in the order of the structure's list, and are given only where an element's atoms differ by 0.05 e or more.", "A Bader charge is not an oxidation state: in a salt it's usually smaller, and in an alloy it also counts how the atoms share the space.", "Our own script averages the atoms' charges, and gives any maximum of the density on a bond between two like atoms of a non-metal or metalloid to those atoms.", "The remaining notes are on the crystal's structure and ground state.", "In a crystal of molecules, the gap in r²SCAN+rVV10 was typically 35 to 45% narrower than by G₀W₀ in our tests."], "values": {"mean_charges_e": {"C": -0.25, "H": -0.31, "B": 0.86, "O": -1.37}, "charges_of_unlike_sites_e": {"C1": 0.02, "C2": 0.49, "C3": -0.02, "C4": 0.0, "C5": -1.38, "C6": 0.01, "C7": -0.02, "C8": -1.37, "C9": 0.0, "H1": 0.06, "H2": -0.59, "H3": 0.07, "H4": 0.07, "H5": -0.6, "H6": 0.07, "H7": 0.07, "H8": -0.6, "H9": -0.59, "H10": 0.05, "H11": -0.6, "H12": -0.6, "H13": -0.6, "H14": -0.61, "H15": -0.59, "H16": 0.09, "B1": 1.16, "B2": 0.94, "B3": 0.69, "B4": 0.82, "B5": 0.93, "B6": 0.64, "B7": 0.64, "B8": 0.93, "B9": 0.65, "B10": 1.16}, "mean_basin_volumes_Å3": {"C": 10.0, "H": 9.4, "B": 5.9, "O": 15.3}}, "structure": {"cell": {"a": 6.562, "b": 7.608, "c": 14, "alpha": 82.89, "beta": 89.34, "gamma": 67.32}, "sites": [["C", "2i", 0.0606, 0.3111, 0.0754], ["C", "2i", 0.0507, 0.5645, 0.8599], ["C", "2i", 0.0565, 0.7734, 0.9716], ["C", "2i", 0.0877, 0.6716, 0.6396], ["C", "2i", 0.2202, 0.4597, 0.6653], ["C", "2i", 0.2731, 0.5281, 0.8413], ["C", "2i", 0.2768, 0.7389, 0.9532], ["C", "2i", 0.3539, 0.3832, 0.7743], ["C", "2i", 0.3872, 0.6157, 0.8872], ["H", "2i", 0.0253, 0.1348, 0.9748], ["H", "2i", 0.045, 0.6446, 0.4089], ["H", "2i", 0.0814, 0.289, 0.337], ["H", "2i", 0.0833, 0.7062, 0.5616], ["H", "2i", 0.1115, 0.0057, 0.7542], ["H", "2i", 0.1625, 0.7566, 0.6719], ["H", "2i", 0.2309, 0.2855, 0.0599], ["H", "2i", 0.2296, 0.9194, 0.3915], ["H", "2i", 0.255, 0.8224, 0.1802], ["H", "2i", 0.363, 0.8064, 0.9918], ["H", "2i", 0.3507, 0.1344, 0.9043], ["H", "2i", 0.3532, 0.3933, 0.5041], ["H", "2i", 0.37, 0.9819, 0.5691], ["H", "2i", 0.3825, 0.1561, 0.2358], ["H", "2i", 0.4256, 0.4937, 0.3406], ["H", "2i", 0.4408, 0.4163, 0.1278], ["B", "2i", 0.1198, 0.3407, 0.7577], ["B", "2i", 0.1245, 0.2959, 0.6363], ["B", "2i", 0.2147, 0.1015, 0.7322], ["B", "2i", 0.3607, 0.1617, 0.8194], ["B", "2i", 0.3638, 0.319, 0.5843], ["B", "2i", 0.3659, 0.0887, 0.6248], ["B", "2i", 0.3986, 0.8541, 0.3521], ["B", "2i", 0.4055, 0.8076, 0.2308], ["B", "2i", 0.4889, 0.9915, 0.2619], ["B", "2i", 0.4988, 0.6138, 0.3264], ["O", "2i", 0.0425, 0.535, 0.1878]], "relaxed_in": "r²SCAN+rVV10", "starting_structure": "a measured one from the Crystallography Open Database"}, "ground_state": {"method": "r²SCAN+rVV10", "program": "our DFT code", "energy_above_hull_meV_per_atom": 160, "magnetic_order": "none"}, "run_times": {"this_property": ["Our DFT code, r²SCAN+rVV10 single point with Bader charges (72 atoms, 72 k-points): 50 s on 16 vCPUs (AMD EPYC)."]}}